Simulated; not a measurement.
{"formula": "LiAlSn", "space_group": "F-43m", "property": "spin–orbit splittings at the band edges", "method": {"name": "r²SCAN with spin–orbit coupling", "program": "dft", "known_error": "In our tests on 11 semiconductors with no atom heavier than tellurium, r²SCAN's split-off energies were typically 5% under the measured ones (in Carrier and Wei, arXiv:cond-mat/0403409), while its gaps are usually too narrow, and its spin splittings have had only one test against measurement (Sakano et al., arXiv:1205.3005)."}, "notes": ["The bands, and so the gap, were made self-consistent with spin–orbit coupling, with no atom moved.", "The remaining notes are on the crystal's structure and ground state.", "With spin–orbit coupling a gap in r²SCAN is usually too narrow, so it needn't be nearer the real one than the gap without."], "caution": "The crystal's structure or ground state is in some doubt; see the notes after the results.", "structure": {"cell": {"a": 6.411}, "sites": [["Li", "4a", 0, 0, 0], ["Al", "4b", 0.5, 0.5, 0.5], ["Sn", "4c", 0.25, 0.25, 0.25]], "relaxed_in": "r²SCAN", "starting_structure": "a calculated one from the Alexandria database"}, "values": {"r²SCAN_gap_without_the_coupling_eV": 0.34, "r²SCAN_gap_with_the_coupling_eV": 0.19, "valence_top_at": "Γ", "conduction_bottom_at": "X", "valence_split_off_energy_eV": 0.5, "valence_spin_splitting_meV": 0, "conduction_spin_splitting_meV": 0, "conduction_spin_splitting_coefficient_α_eV_Å": "under 0.05"}, "ground_state": {"method": "r²SCAN", "program": "dft", "energy_above_hull_meV_per_atom": 0, "magnetic_order": "none"}, "notes_on_the_results": {"notes": ["Without the coupling, the valence edge at Γ is a threefold level. With it, the edge there is fourfold, counting spins, and a twofold level lies 496 meV lower, which is the split-off energy.", "Without the coupling, the conduction edge isn't a threefold level that lies clear of the other bands, so it gets no split-off energy.", "Spins at the valence edge: the band's two branches lie within 1 meV of each other. At Γ the level is fourfold, or nearly, so no one linear coefficient describes it.", "Spins at the conduction edge: the band's two branches lie within 1 meV of each other. Near X they have no splitting that is linear in k, or one with a coefficient under 0.05 eV Å.", "The remaining notes are on the crystal's structure and ground state.", "In r²SCAN, a gap as narrow as this crystal's is often half the real one, or less."]}, "run_times": {"this_property": ["r²SCAN+SOC single point with band energies (3 atoms, 6×6×6 k-mesh, with a search for the band edges over many further k-points): 9 s on 4 vCPUs (Intel Xeon)."]}}